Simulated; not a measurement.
{"formula": "AgMo6Br13", "space_group": "P-1", "property": "relaxed structure and formation energy", "method": {"name": "r²SCAN+U+rVV10 (U = 2.7 eV on Mo)", "program": "dft", "known_error": "On oxides and halides with a U in our tests, it missed measured formation enthalpies by 0.03 eV per atom and volumes by 2% on average. Its competing phases and elements may have used any of our builds. Put on one zero, their energies agreed within 0.13 meV per atom in nine of ten, but about one magnetic run in fifty ended in another state."}, "notes": ["The hull is built from a list of measured and predicted phases of these elements, in the same method. Most of those were relaxed by a learned potential and then loosely by DFT, which in a few left the potential's cell as it was.", "The energies of the metals with a U, and of O₂, F₂ and Cl₂, each have a shift that is fitted to measured formation enthalpies.", "A label such as Mo1 counts that element's sites, in the structure's order.", "The formation energy is relative to fcc Ag, Mo's fitted energy and solid Br₂.", "Our list of phases has no other structure of this formula, so none was compared.", "r²SCAN+U+rVV10 can choose the wrong magnetic order, or give one to a crystal that really has none.", "A U can give moments to a compound with one d electron that really has none, as it does the metal SrVO₃, and VO₂, whose ions really pair."], "caution": "Some of these results are doubtful; see the notes after them.", "structure": {"cell": {"a": 9.166, "b": 9.389, "c": 14.426, "alpha": 95.95, "beta": 101.83, "gamma": 114.23}, "sites": [["Ag", "2i", 0.0355, 0.2682, 0.2737], ["Mo", "2i", 0.3013, 0.9973, 0.4366], ["Mo", "2i", 0.3133, 0.3826, 0.0416], ["Mo", "2i", 0.3663, 0.5453, 0.9033], ["Mo", "2i", 0.3994, 0.7791, 0.4755], ["Mo", "2i", 0.4436, 0.0078, 0.6166], ["Mo", "2i", 0.4582, 0.3141, 0.9145], ["Br", "2i", 0.0286, 0.0059, 0.3514], ["Br", "2i", 0.0487, 0.2059, 0.093], ["Br", "2i", 0.1417, 0.2459, 0.8642], ["Br", "2i", 0.1441, 0.7797, 0.5282], ["Br", "2i", 0.1757, 0.5873, 0.7581], ["Br", "2i", 0.225, 0.617, 0.0307], ["Br", "2i", 0.2542, 0.7678, 0.2956], ["Br", "2i", 0.2612, 0.4693, 0.4372], ["Br", "2i", 0.3407, 0.2187, 0.5749], ["Br", "2i", 0.3796, 0.0369, 0.7926], ["Br", "2i", 0.4085, 0.1536, 0.0528], ["Br", "2i", 0.4599, 0.2106, 0.3438], ["Br", "2i", 0.4815, 0.52, 0.2199]], "relaxed_in": "r²SCAN+U+rVV10 (U = 2.7 eV on Mo)", "before_relaxation": {"source": "a measured one from the Crystallography Open Database", "space_group": "P-1", "cell": {"a": 9.183, "b": 9.392, "c": 14.328, "alpha": 95.85, "beta": 102.04, "gamma": 114.3}, "sites": [["Ag", "2i", 0.0386, 0.2704, 0.2725], ["Mo", "2i", 0.2999, 0.9971, 0.4364], ["Mo", "2i", 0.3151, 0.3828, 0.0412], ["Mo", "2i", 0.3661, 0.5444, 0.9021], ["Mo", "2i", 0.3982, 0.7779, 0.4761], ["Mo", "2i", 0.4459, 0.0094, 0.6186], ["Mo", "2i", 0.4594, 0.3155, 0.9147], ["Br", "2i", 0.0269, 0.005, 0.3521], ["Br", "2i", 0.0503, 0.2068, 0.0921], ["Br", "2i", 0.1474, 0.2481, 0.8636], ["Br", "2i", 0.1499, 0.7847, 0.5302], ["Br", "2i", 0.176, 0.5865, 0.756], ["Br", "2i", 0.2268, 0.6127, 0.0287], ["Br", "2i", 0.2536, 0.769, 0.2975], ["Br", "2i", 0.2582, 0.4688, 0.4395], ["Br", "2i", 0.3462, 0.2188, 0.5748], ["Br", "2i", 0.3852, 0.0398, 0.7949], ["Br", "2i", 0.4112, 0.159, 0.0532], ["Br", "2i", 0.4583, 0.2071, 0.344], ["Br", "2i", 0.4836, 0.5195, 0.2191]]}}, "values": {"formation_energy_eV_per_atom": -0.486, "energy_above_hull_meV_per_atom": 290, "band_gap_eV": 2.33, "gap_is_direct": false, "least_direct_gap_eV": 2.35, "density_g_per_cm3": 5.28, "volume_Å3_per_atom": 27.08, "magnetic_order": "ferrimagnetic", "kind_of_order_is_decided_in_this_method": true, "net_moment_μB_per_formula_unit": 0.0, "dimensions_of_bonding": 3, "is_polar": false, "nearest_neighbours_Å": {"Mo–Br": 2.58, "Ag–Br": 2.65}, "neighbours": {"Ag": "6 Br (4 at 2.65 to 2.79 and 2 at 3.55 to 3.56 Å) [2 more Br at 4.08 Å]", "Mo1, Mo2, Mo3 and Mo4": "5 Br at 2.58 to 2.65 Å and 4 Mo at 2.61 to 2.66 Å", "Mo5 and Mo6": "5 Br at 2.59 to 2.73 Å and 4 Mo at 2.61 to 2.66 Å", "Br1, Br2, Br5 and Br8": "1 Mo at 2.59 to 2.62 Å and 1 Ag at 2.65 to 2.79 Å (Mo–Br–Ag 120 to 139°)", "Br3, Br4, Br6, Br7, Br11, Br12 and Br13": "3 Mo at 2.58 to 2.65 Å", "Br9": "3 Mo (1 at 2.58, 1 at 2.59 and 1 at 2.62 Å)", "Br10": "2 Mo at 2.72 and 2.73 Å (126° apart) and 1 Ag at 3.55 Å"}, "lowest_mixture_of_other_formulas": [{"formula": "MoBr3", "space_group": "R-3", "share_of_atoms": 0.867, "formation_energy_eV_per_atom": -0.895, "structure_is_by_analogy": true}, {"formula": "Mo", "share_of_atoms": 0.083}, {"formula": "Ag", "share_of_atoms": 0.05}], "energy_above_that_mixture_meV_per_atom": 290}, "measured": ["Measured at an unlisted temperature: a = 9.183 Å, b = 9.392 Å, c = 14.328 Å, α = 95.85°, β = 102.04° and γ = 114.30° (Wang et al., Solid State Sciences, 2003; COD 1509155). The relaxed volume is 0.6% larger. In the measured cell, the relaxed fractional coordinates put every atom within 0.06 Å of its measured place.", "Measured: volume 26.92 Å³/atom (diffraction)."], "notes_on_the_results": {"notes": ["DFT reaches this structure both by itself and after a learned potential has taken the relaxation's first steps. No distortion of lower symmetry was looked for, except any that an order of spins or orbitals brings, so the crystal may be unstable against one.", "Through its 6 Br, Ag shares an edge with 1 Mo, and corners with 7 Mo. Through its 5 Br, each Mo shares edges with 0 to 1 Ag and 4 Mo, and corners with 0 to 2 Ag and 0 to 1 Mo (Mo–Br–Mo 126°).", "The lowest calculated mixture of competing phases rests on the fitted energy of Mo, with which that metal's compounds are usually off by 0.1 eV for each of its atoms, and seldom by over 0.3. Alloys and other metal-rich compounds of Mo are left out in r²SCAN+U+rVV10, and one of them might lower the mixture.", "Occupations of the d shells' natural orbitals, out of 1 for each spin, with U = 2.7 eV on Mo: Mo1, 0.69, 0.61, 0.59, 0.38, 0.28 in both spins; Mo2, majority 0.82, 0.73, 0.70, 0.41, 0.30 and minority 0.51 × 2, 0.45, 0.35, 0.28; Mo3, majority 0.73, 0.69, 0.53, 0.37, 0.27 and minority 0.70, 0.66, 0.52, 0.37, 0.27; Mo4, 0.69, 0.61, 0.59, 0.38, 0.28 in both spins. Other sites are left out.", "The electrons with a U may settle in several states, and this is the lowest that a search found in this cell.", "The band gap runs from the top of the valence bands at the zone-boundary point k = (0.5, 0, 0) in the spin of the positive moments to the bottom of the conduction bands at the zone-boundary point k = (0.5, 0, 0) in the other. The least direct gap within one spin lies at Γ. Here k is in the reciprocal axes of the conventional cell.", "The gap in r²SCAN+U+rVV10 may be too narrow, but a U on Mo or W can also open a gap in a crystal that is really a metal.", "A U works against bonds between atoms of Mo or W, and favours moments in their place: in our tests with r²SCAN, it removed the pairs of MoO₂'s measured structure, and took the real La₂Mo₂O₇ from 9 to 67 meV per atom above the hull. This crystal has such bonds, so its energy above the hull is probably too high. Here such atoms have moments and lie near enough to bond, so those moments, the structure and any gap may be false."]}, "run_times": {"relaxation_and_ground_state": ["The learned potential PET-MAD, first guess at the structure, which DFT may not use (40 atoms): 19 s on 4 vCPUs (Intel Xeon).", "r²SCAN+U+rVV10 single point, 21 runs: from 11 s (40 atoms, 8 k-points, light settings) to 19 min (80 atoms, 24 k-points, spin-polarised) on 16 vCPUs, summing to 53 min.", "r²SCAN+U+rVV10 relaxation, 8 runs: from 26 s (40 atoms, 12 k-points, 4 steps) to 46 min (80 atoms, 8 k-points, spin-polarised, 24 steps) on 16 vCPUs (Intel Xeon), summing to 92 min.", "r²SCAN+U+rVV10 single point, 26 runs (spin-polarised): from 2.9 min to 12 min (both of those: 80 atoms, 4 k-points, light settings) on 16 vCPUs (Intel Xeon), summing to 3.3 h.", "r²SCAN+U+rVV10 search for the lowest filling of the orbitals (40 atoms, 4 k-points, spin-polarised, light settings): 9.3 min on 16 vCPUs (Intel Xeon).", "r²SCAN+U+rVV10 single point with band energies, 3 runs (40 atoms, 40 k-points, spin-polarised): from 1.8 min (bands at 15 k-points) to 5.1 min (bands at 45 k-points) on 16 vCPUs (Intel Xeon), summing to 11 min.", "Together these used 96 vCPU-hours."]}}